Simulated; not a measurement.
{"formula": "Ni12AlGe3", "space_group": "P4/mmm", "property": "Bader charges", "method": {"name": "r²SCAN, with Bader's analysis of the density", "program": "our DFT code", "known_error": "In our tests on over 100 crystals, our DFT code's and VASP's mean charges of an element differed by 0.01 e in the median, and by about 0.3 e at most, in perchlorates, where our DFT code's match a calculation with all the electrons."}, "notes": ["Sites are numbered by element in the order of the structure's list, and are given only where an element's atoms differ by 0.05 e or more.", "A Bader charge is not an oxidation state: in a salt it's usually smaller, and in an alloy it also counts how the atoms share the space.", "Our own script averages the atoms' charges, and gives any maximum of the density on a bond between two like atoms of a non-metal or metalloid to those atoms.", "Electrons between the atoms, as in an electride, count as an atom's unless the density has a maximum there."], "caution": "The crystal's structure or ground state is in some doubt; see the notes after the results.", "values": {"mean_charges_e": {"Ni": -0.23, "Al": 2.05, "Ge": 0.22}, "charges_of_unlike_sites_e": {"Ni1": -0.64, "Ni2": -0.08, "Ni3": -0.09, "Ni4": -0.38, "Ni5": -0.07}, "mean_basin_volumes_Å3": {"Ni": 11.2, "Al": 5.0, "Ge": 12.3}}, "structure": {"cell": {"a": 3.53, "c": 14.137}, "sites": [["Ni", "1a", 0, 0, 0], ["Ni", "1b", 0, 0, 0.5], ["Ni", "2g", 0, 0, 0.2506], ["Ni", "4i", 0, 0.5, 0.1248], ["Ni", "4i", 0, 0.5, 0.3749], ["Al", "1c", 0.5, 0.5, 0], ["Ge", "1d", 0.5, 0.5, 0.5], ["Ge", "2h", 0.5, 0.5, 0.2487]], "relaxed_in": "r²SCAN", "starting_structure": "a calculated one from the Alexandria database"}, "ground_state": {"method": "r²SCAN", "program": "our DFT code", "energy_above_hull_meV_per_atom": 0, "magnetic_order": "ferromagnetic", "kind_of_order_is_decided_in_this_method": false}, "notes_on_the_results": {"notes": ["The remaining notes are on the crystal's structure and ground state.", "The magnetic order is undecided, since the lowest states are too close to rank with confidence. DFT often gives a metal weak moments that the real one lacks, so this one's may not be real."]}, "run_times": {"this_property": ["Our DFT code, r²SCAN single point with Bader charges (16 atoms, 1,352 k-points, spin-polarised): 96 s on 16 vCPUs (AMD EPYC)."]}}